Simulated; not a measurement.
{"material": "amorphous Ge₄₀Te₃₄Se₂₆", "family": "selector and phase-change alloys", "design": {"base": "Te", "second": "Se", "second_percent": 26, "third": "Ge", "third_percent": 40, "fourth": null, "fourth_percent": 0}, "nominal_atomic_percent": {"Ge": 40.0, "Se": 26.0, "Te": 34.0}, "method": "A learned potential (a NEP) cooled 6 melts of about 100 atoms (starting temperature 1200 K) at 0.7 K/ps, under 0.3 GPa, and another, PET-MAD, annealed them. r²SCAN+rVV10 then relaxed each glass's atoms and volume at 0 K. The melts were cooled under a load, which was chosen to bring six trial glasses near their measured densities. So fast a quench leaves more disorder than a real glass has, and the composition may really crystallise or unmix. VASP then calculated the cells in r²SCAN+rVV10 at one k-point, without spin. A cell counts as relaxed if no force is over 0.15 eV/Å. A learned potential proposes how the ions follow a strain or a field, and directions in which it slides are pinned. That can leave one cell's modulus a fifth too high. The moduli are Voigt's averages, an upper bound. Neighbours are counted within 0.4 Å of the sum of their covalent radii but not across four-membered rings, and their means are over the atoms. The mean bond length averages each kind of bond's median. The formation energy is from the elements' crystals and molecules, whose runs had their own cutoff and k-meshes, with no correction. The electrons' responses are plain r²SCAN's. The spectrum is of independent electrons on a finer mesh, with the empty bands raised by HSE06's shift. Tauc's line is fitted where α is 100,000 to 400,000 per cm. The index is at 1550 nm, from that spectrum alone. The index leaves out the defects' absorption, below the Tauc gap or under 0.25 eV in r²SCAN. A nearly gapless cell's index can be a fifth from the others'.", "check_against_measurements": {"summary": "Against measurements on chalcogenide films and glasses, this method's mean error, and its root-mean-square error in a change, were: density 3% low and 4% (32 cases, and 1 with no value); Young's modulus 14% low and 20% (32 cases); index 7% high and 11% (18 cases); dielectric constant κ 4% high and 24% (8 cases, and 2 with no value); Tauc gap 22% low and 29% (27 cases). Over amorphous materials of all sorts, they were 1% high and 2% for 50 bond lengths, and 1% high and 13% for 53 coordination numbers. Between like materials the Tauc gap did no better than predicting no change. There were too few cases to judge dielectric constant κ. No formation energy or thermal conductivity was compared.", "properties": {"density": {"bar": "met", "least_change_taken_as_resolved": "10%"}, "Young's modulus": {"bar": "missed, with an error in a change of 20%, against a bar of 13% and 44% for predicting no change", "least_change_taken_as_resolved": "22%"}, "refractive index": {"bar": "missed, with an error in a change of 11%, against a bar of 3.5% and 22% for predicting no change", "least_change_taken_as_resolved": "13%"}, "mean bond length": {"bar": "missed, with an error in a change of 2.7% among films, against a bar of 2% and 22% for predicting no change", "least_change_taken_as_resolved": "4%"}, "mean coordination number": {"bar": "missed, with an error in a change of 13% (15% among films), against a bar of 10% and 69% for predicting no change", "least_change_taken_as_resolved": "17%"}}, "failed": {"Tauc gap, between like materials": "an error in a change of 29%, against a bar of 9% and 24% for predicting no change"}}, "remarks": ["Tauc's line is fitted to the cells' mean r²SCAN spectrum of independent electrons, raised by that much, where α is 100,000 to 400,000 cm⁻¹."], "caution": "Some of these results are doubtful; see the notes after them.", "density_g_per_cm3": {"mean": 5.012, "standard_error": 0.029, "cells": 6}, "youngs_modulus_gpa": {"mean": 21.897, "standard_error": 0.781, "cells": 6}, "refractive_index": {"mean": 3.741, "standard_error": 0.113, "cells": 4}, "static_dielectric_constant": {"mean": 20.658, "standard_error": 0.686, "cells": 3}, "tauc_gap_ev": {"mean": 0.66, "standard_error": 0.089, "cells": 4}, "mean_coordination": {"mean": 2.81, "standard_error": 0.027, "cells": 6}, "mean_bond_length_angstrom": {"mean": 2.563, "standard_error": 0.006, "cells": 6}, "formation_energy_ev_per_atom": {"mean": -0.039, "standard_error": 0.003, "cells": 6}, "reuss_lower_bound_on_youngs_modulus_gpa": 19.933, "neighbours": {"Ge": {"Ge": {"number": 0.408, "median_distance_angstrom": 2.569}, "Se": {"number": 1.412, "median_distance_angstrom": 2.416}, "Te": {"number": 1.767, "median_distance_angstrom": 2.657}}, "Se": {"Ge": {"number": 2.173, "median_distance_angstrom": 2.416}}, "Te": {"Ge": {"number": 2.078, "median_distance_angstrom": 2.657}, "Te": {"number": 0.275, "median_distance_angstrom": 2.894}}}, "spectrum": {"note": "Near and below the gap it includes the defect states that so fast a quench leaves.", "photon_energy_ev": [0.2, 0.7, 1.2, 1.7, 2.2, 2.7, 3.2, 3.7], "epsilon_2": [0.0, 1.707, 4.395, 7.393, 9.275, 10.077, 10.832, 11.366]}, "notes_on_the_results": {"remarks": ["Cell 1 gave no response to a field. Its Born charges missed their sum rule by over 0.1 e an atom, as a stalled run's can, and it is left out.", "Cell 4's response to a field is kept, but is doubtful. Its gap in r²SCAN is under 0.25 eV on the spectrum's finer mesh, and defect levels often inflate such a cell's ε∞, which here is 14.8.", "Where a cell's gap on that mesh is over 0.25 eV, ε∞ is 12.5, 11.9.", "HSE06's highest filled and lowest empty levels at Γ, which may be a defect's, lie 1.10, 0.72, 0.96, 0.64 eV apart in the cells. It puts the six levels on each side of the gap 0.36 eV further apart, on average, than r²SCAN does.", "The cells' own indices are 3.396, 3.870, 3.793, 3.911, and those cells' mean density is 5.021 g/cm³.", "These cells' mean spectrum absorbs at the index's wavelength (α is about 20,000 cm⁻¹), so that figure is the real part."]}, "run_times": ["melt and quench on a learned NEP in LAMMPS, and an anneal on PET-MAD-S 1.6, 6 runs (100 atoms): 879 to 1,150 s each on 4 vCPUs (AMD EPYC).", "r²SCAN+rVV10 relaxation in VASP, 6 runs (100 atoms): 354 to 1,059 s each on 16 vCPUs (AMD EPYC, Intel Xeon).", "r²SCAN response to a field in VASP, 4 runs (100 atoms): 2,340 to 4,034 s each on 16 vCPUs (AMD EPYC, Intel Xeon).", "r²SCAN+rVV10 elastic constants in VASP, 6 runs (100 atoms): 567 to 1,640 s each on 16 vCPUs (AMD EPYC, Intel Xeon).", "HSE06 levels in VASP, 4 runs (100 atoms): 179 to 233 s each on 16 vCPUs (AMD EPYC, Intel Xeon).", "r²SCAN optical spectrum in VASP, 4 runs (100 atoms): 363 to 983 s each on 16 vCPUs (AMD EPYC, Intel Xeon).", "r²SCAN+rVV10 force constants in VASP, 3 runs (100 atoms): 611 to 758 s each on 16 vCPUs (AMD EPYC, Intel Xeon)."]}